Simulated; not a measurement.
{"subject": "ZnO with Mn on 6.25% of the Zn sites (2.6×10²¹ cm⁻³)", "series": ["Dopants on 6.25% of the Zn sites of ZnO (2.6×10²¹ cm⁻³)", "Mn on Zn in ZnO"], "host": {"name": "ZnO", "space_group": "P6_3mc", "conventional_vectors_ang": {"a": [3.235, 0.0, 0.0], "b": [-1.618, 2.802, 0.0], "c": [0.0, 0.0, 5.212]}, "about": "Its lattice was relaxed beforehand in our DFT code, with r²SCAN.", "conduction_edge_at": "Γ", "valence_edge_at": "Γ"}, "cell": {"about": "One neutral dopant in a periodic cell with the undoped lattice, so the dopants form an ordered array, all of them substitutional, with no pairs, clusters or compensating defects. It doesn't show whether so much can be dissolved, or how much of it would be active in a real sample. In particular, one neutral dopant can't form a negative DX centre by taking another's electron.", "formula": "Zn15O16Mn", "nearest_dopants_apart_ang": 6.5, "vectors_ang": [[6.471, 0.0, 0.0], [3.235, 5.604, 0.0], [0.0, 0.0, 10.423]]}, "structure": {"method": "r²SCAN in VASP 6.6.1 (our patched build), on a k-mesh of 4×4×4, shifted off Γ, with our own optimiser. PBEsol first relaxed 7 starts with no symmetry in a cell of 72 atoms: the dopant on its site, with its neighbours moved out or in, with a bond broken in either of two ways, and shaken. r²SCAN then relaxed the lowest few there, each with the symmetry that it nearly had, and the best once more with no symmetry and a bond stretched. That search was repeated in a cell of 32 atoms, where free electrons cost more, and its best form, if new, was tried too. The lowest, and up to five others that might be lower at this concentration, were then relaxed in this cell. A form with less symmetry is taken only if it's lower by about 0.03 eV. In r²SCAN, a dopant whose valence differs from the replaced atom's began with a moment, and unless one is given lost it, or was lower without it. A hybrid's own relaxation, which wasn't run, might trap a carrier that this leaves free.", "known_error": "The search can miss a lower form for a dopant with two or more spare electrons. ", "site": "Zn site, beside 4 O", "point_group": "3m", "keeps_the_site's_symmetry": true, "dopant's_move_ang": 0.01, "bonds_ang": ["O 2.022", "O 2.022", "O 2.022", "O 2.040"], "moment_bohr_magnetons": 5.0, "the_replaced_atom's_bonds_ang": ["O 1.971", "O 1.971", "O 1.971", "O 1.978"], "atoms_near_the_dopant_ang": ["Mn 0.000 0.000 0.000", "O 0.000 1.911 -0.663", "O 1.655 -0.955 -0.663", "O -1.655 -0.955 -0.663", "O 0.000 0.000 2.040", "Zn -1.626 -0.939 2.618", "Zn 0.000 1.878 2.618", "Zn 1.626 -0.939 2.618", "Zn -1.625 -0.938 -2.633", "Zn 0.000 1.877 -2.633", "Zn 1.625 -0.938 -2.633", "Zn 1.616 2.803 -0.011", "Zn 3.235 -0.002 -0.011", "Zn 1.619 -2.801 -0.011"]}, "lattice_strain": {"method": "r²SCAN in VASP 6.6.1 (our patched build): the doped cell's stress, less the undoped cell's and corrected for the plane waves' cutoff and the forces left on its atoms, over the host's stiffness. This is the strain that would free the cell, to first order, averaged over the dopant's orientations. It includes the free carriers' own effect. The bands below are at the undoped lattice, and the gap's further change is the undoped host's under this strain, in r²SCAN.", "known_error": "Against measured lattices, for 17 dopants in Si, Ge, diamond, GaAs, GaSb and two oxides, the median error in the strain over the dopants' density was 0.25 Å³, or 9%, with every sign right, which passed our check. In those oxides, Nb's in SrTiO₃ was 1% too large, and Sn's in In₂O₃ 37% too small. It has no layered host.", "mean_linear_strain_percent": 0.242, "by_axis_percent": {"across c": 0.232, "along c": 0.261}, "linear_strain_over_the_dopants'_density_ang3": 0.91, "gap's_further_change_eV": -0.011}, "bands": {"method": "Each method is a self-consistent run in VASP 6.6.1 (our patched build) on the structure above, with a Gaussian smearing of 0.08 eV and no spin–orbit coupling. Our own script unfolds its orbitals by projecting them on the host's Bloch states. A doped cell's band edge is where most of the weight of the host's edge state has gone, so the dopant's own states may lie in the gap beyond it. Where the dopant splits degenerate states, an edge or valley is the mean of those that fold onto one k-point of the cell. Changes are from the same cell with no dopant, and an edge's own shift is against the mean potential at the cores of the host's atoms beyond the dopant's neighbours. A share on an atom is that of the weight within all the atoms' spheres. Carriers count as free where over half of their orbital (or 35%, if that gives a whole number of them) lies on the host's few states nearest the edge, or nearly all on its nearest dozen, and the edge itself holds some. Two filled orbitals that share one such state evenly count as one. The plane waves reach 430 eV, with the PAW files Mn_pv, O_GW and Zn_GW. The array folds host states near the conduction edge onto each other, and the dopant's self-consistent potential mixes them. The scattering potential is the root-mean-square matrix element between those that first become nearly level, about 1.05 eV from the edge and 0.60 Å⁻¹ apart, times the cell's volume. Where a second band is nearly level at the same wavevector, the mean includes the element with it too, which may be zero by symmetry. In the Born approximation the rate of scattering between them goes as its square. It isn't a mobility, and says nothing of scattering between other states. It's left out where the dopant mixes them strongly with further levels. Levels are from the doped cell's valence edge, and their ranges are over the k-points that were run. The dopant's own are the states with over a quarter of their weight on it, within the energies that were looked at. For these levels, an edge that isn't well defined is taken as the undoped cell's, aligned by the potential at the cores, or, in a cell with no free carriers or partly filled band, as its lowest empty level, if that is higher.", "known_error": "Which of a dopant's carriers are bound, and its own levels, weren't checked against measurements, and one dopant in a cell can't be a mixture of charge states. Mo on 6.25% of In₂O₃'s In sites has no free electrons here in HSE06, though measured Mo-doped films have 2 to 5×10²⁰ cm⁻³. In our tests on F in ZnO and Al in Si, a cutoff of 620 eV with finer grids moved the meta-GGAs' change of gap, Fermi level and mass by at most 1%. For Al in 54 atoms of Si, a finer k-mesh moved HSE06's by 3%, 1% and under 1%. The array's shape matters. For 147 dopants in two shapes of cell, scaled to one concentration, r²SCAN's change of gap differed by a median of 0.012 eV (28% of it), and for one in ten by over 0.04 eV, or more than its own size. ", "HSE06, a screened hybrid": {"k_mesh": "3×3×3, through Γ", "spin": "It was started with a moment, and the array's moments are all parallel. An edge's level is the two spins' mean.", "outcome": "It gives no free carriers.", "moment_bohr_magnetons": {"cell": 5.0, "in_the_dopant's_sphere": 4.5, "in_its_neighbours'": 0.17}, "undoped_gap_eV": 2.514, "conduction_edge": {"shift_eV": 0.061, "weight_kept_percent": 99, "on_the_dopant_percent": 2.2, "minority_spin_over_majority_eV": 0.075}, "valence_edge": {"note": "It isn't well defined, since the dopant spreads its weight over levels that lie well apart.", "split_in_the_majority_spin_between": [{"shift_eV": -0.131, "weight_percent": 62}, {"shift_eV": 0.931, "weight_percent": 28}]}, "gap_between_the_cell's_filled_and_empty_bands_at_the_k_points_run_eV": 1.607, "conduction_band_at_the_level_that_one_electron_for_each_dopant_would_reach": {"slope_over_the_undoped_band's": 1.0, "with_only_the_seven_nearest_put_down_to_the_array": 1.0, "with_the_array's_own_slowing": 1.0, "weight_kept_percent": 99, "on_the_dopant_percent": 1.8, "mostly_in_its_shell": "s", "on_the_replaced_atom_when_undoped_percent": 2.7}, "scattering_potential_for_electrons_eV_ang3": 21.0, "impurity_bands_in_the_gap": [{"spin": "majority", "mean_eV": 0.61, "range_eV": [0.38, 0.93], "filled_percent": 100, "on_the_dopant_percent": 58, "on_its_neighbours_percent": 30, "can_hold_electrons": 3}], "dopant's_own_levels": [{"shell": "d", "lies": "in the valence band", "spin": "majority", "mean_eV": -0.27, "range_eV": [-0.35, -0.17], "filled_percent": 100, "on_the_dopant_percent": 47}, {"shell": "d", "lies": "in the gap", "spin": "majority", "mean_eV": 0.6, "range_eV": [0.4, 0.93], "filled_percent": 100, "on_the_dopant_percent": 59}], "energies_looked_at_eV": [-1.2, 6.1]}, "r²SCAN, a meta-GGA": {"k_mesh": "6×6×6, shifted off Γ", "spin": "It was started with a moment, and the array's moments are all parallel. An edge's level is the two spins' mean.", "outcome": "It gives no free carriers.", "moment_bohr_magnetons": {"cell": 5.0, "in_the_dopant's_sphere": 4.42, "in_its_neighbours'": 0.21}, "undoped_gap_eV": 1.232, "conduction_edge": {"shift_eV": 0.068, "weight_kept_percent": 98, "on_the_dopant_percent": 2.4, "minority_spin_over_majority_eV": 0.083}, "valence_edge": {"note": "It isn't well defined, since the dopant spreads its weight over levels that lie well apart.", "split_in_the_majority_spin_between": [{"shift_eV": -0.117, "weight_percent": 69}, {"shift_eV": 1.129, "weight_percent": 22}]}, "gap_between_the_cell's_filled_and_empty_bands_at_the_k_points_run_eV": 0.13, "conduction_band_at_the_level_that_one_electron_for_each_dopant_would_reach": {"slope_over_the_undoped_band's": 1.0, "with_only_the_seven_nearest_put_down_to_the_array": 1.0, "with_the_array's_own_slowing": 0.99, "weight_kept_percent": 98, "on_the_dopant_percent": 2.0, "mostly_in_its_shell": "s", "on_the_replaced_atom_when_undoped_percent": 2.6}, "scattering_potential_for_electrons_eV_ang3": 23.0, "impurity_bands_in_the_gap": [{"spin": "majority", "mean_eV": 0.12, "range_eV": [0.04, 0.18], "filled_percent": 100, "on_the_dopant_percent": 68, "on_its_neighbours_percent": 18, "can_hold_electrons": 1}, {"spin": "majority", "mean_eV": 0.87, "range_eV": [0.58, 1.13], "filled_percent": 100, "on_the_dopant_percent": 68, "on_its_neighbours_percent": 23, "can_hold_electrons": 3}], "dopant's_own_levels": [{"shell": "d", "lies": "in the gap", "spin": "majority", "mean_eV": 0.07, "range_eV": [0.0, 0.18], "filled_percent": 100, "on_the_dopant_percent": 69}, {"shell": "d", "lies": "in the gap", "spin": "majority", "mean_eV": 0.86, "range_eV": [0.58, 1.13], "filled_percent": 100, "on_the_dopant_percent": 68}], "energies_looked_at_eV": [-1.3, 4.8]}, "TASK, a meta-GGA made for band gaps": {"k_mesh": "6×6×6, shifted off Γ", "spin": "It was started with a moment, and the array's moments are all parallel. An edge's level is the two spins' mean.", "outcome": "It gives no free carriers.", "moment_bohr_magnetons": {"cell": 5.0, "in_the_dopant's_sphere": 4.54, "in_its_neighbours'": 0.11}, "undoped_gap_eV": 2.068, "conduction_edge": {"shift_eV": 0.071, "weight_kept_percent": 98, "on_the_dopant_percent": 2.1, "minority_spin_over_majority_eV": 0.15}, "valence_edge": {"note": "It isn't well defined, since the dopant spreads its weight over levels that lie well apart.", "split_in_the_majority_spin_between": [{"shift_eV": -0.186, "weight_percent": 11}, {"shift_eV": -0.112, "weight_percent": 54}, {"shift_eV": 0.94, "weight_percent": 27}]}, "gap_between_the_cell's_filled_and_empty_bands_at_the_k_points_run_eV": 1.125, "conduction_band_at_the_level_that_one_electron_for_each_dopant_would_reach": {"slope_over_the_undoped_band's": 1.0, "with_only_the_seven_nearest_put_down_to_the_array": 1.0, "with_the_array's_own_slowing": 0.99, "weight_kept_percent": 98, "on_the_dopant_percent": 1.8, "mostly_in_its_shell": "s", "on_the_replaced_atom_when_undoped_percent": 2.7}, "scattering_potential_for_electrons_eV_ang3": 29.0, "impurity_bands_in_the_gap": [{"spin": "majority", "mean_eV": 0.65, "range_eV": [0.32, 0.94], "filled_percent": 100, "on_the_dopant_percent": 62, "on_its_neighbours_percent": 27, "can_hold_electrons": 3}], "dopant's_own_levels": [{"shell": "d", "lies": "in the valence band", "spin": "majority", "mean_eV": -0.17, "range_eV": [-0.27, -0.04], "filled_percent": 100, "on_the_dopant_percent": 54}, {"shell": "d", "lies": "in the gap", "spin": "majority", "mean_eV": 0.64, "range_eV": [0.32, 0.94], "filled_percent": 100, "on_the_dopant_percent": 62}], "energies_looked_at_eV": [-1.2, 5.6]}, "LAK, a meta-GGA made for gaps and bonding": {"k_mesh": "6×6×6, shifted off Γ", "spin": "It was started with a moment, and the array's moments are all parallel. An edge's level is the two spins' mean.", "outcome": "It gives no free carriers.", "moment_bohr_magnetons": {"cell": 5.0, "in_the_dopant's_sphere": 4.42, "in_its_neighbours'": 0.25}, "undoped_gap_eV": 1.464, "conduction_edge": {"shift_eV": 0.072, "weight_kept_percent": 99, "on_the_dopant_percent": 2.7, "minority_spin_over_majority_eV": 0.075}, "valence_edge": {"note": "It isn't well defined, since the dopant spreads its weight over levels that lie well apart.", "split_in_the_majority_spin_between": [{"shift_eV": -0.117, "weight_percent": 69}, {"shift_eV": 1.119, "weight_percent": 22}]}, "gap_between_the_cell's_filled_and_empty_bands_at_the_k_points_run_eV": 0.38, "conduction_band_at_the_level_that_one_electron_for_each_dopant_would_reach": {"slope_over_the_undoped_band's": 1.0, "with_only_the_seven_nearest_put_down_to_the_array": 1.0, "with_the_array's_own_slowing": 0.99, "weight_kept_percent": 99, "on_the_dopant_percent": 2.2, "mostly_in_its_shell": "s", "on_the_replaced_atom_when_undoped_percent": 2.7}, "scattering_potential_for_electrons_eV_ang3": 23.0, "impurity_bands_in_the_gap": [{"spin": "majority", "mean_eV": 0.13, "range_eV": [0.05, 0.19], "filled_percent": 100, "on_the_dopant_percent": 69, "on_its_neighbours_percent": 17, "can_hold_electrons": 1}, {"spin": "majority", "mean_eV": 0.87, "range_eV": [0.58, 1.12], "filled_percent": 100, "on_the_dopant_percent": 68, "on_its_neighbours_percent": 23, "can_hold_electrons": 3}], "dopant's_own_levels": [{"shell": "d", "lies": "in the gap", "spin": "majority", "mean_eV": 0.08, "range_eV": [0.01, 0.19], "filled_percent": 100, "on_the_dopant_percent": 70}, {"shell": "d", "lies": "in the gap", "spin": "majority", "mean_eV": 0.86, "range_eV": [0.58, 1.12], "filled_percent": 100, "on_the_dopant_percent": 68}], "energies_looked_at_eV": [-1.2, 5.0]}, "agreement": "The methods agree on the number of free carriers."}, "run_times": ["PBEsol relaxation of a doped cell in VASP, 7 runs (72 atoms): 418 to 1,012 s each on 16 vCPUs (AMD EPYC, Intel Xeon).", "r²SCAN relaxation of a doped cell in VASP, 4 runs (32 to 72 atoms): 2,073 to 8,282 s each on 32 vCPUs (AMD EPYC, Intel Xeon).", "PBEsol relaxation of a doped cell in VASP, 7 runs (32 atoms): 150 to 437 s each on 8 vCPUs (AMD EPYC, Intel Xeon).", "r²SCAN relaxation of a doped cell in VASP, 3 runs (32 atoms): 488 to 1,278 s each on 16 vCPUs (AMD EPYC).", "r²SCAN stress of the doped cell in VASP (32 atoms): 1,091 s on 32 vCPUs (Intel Xeon).", "r²SCAN stress of the undoped cell in VASP (32 atoms): 1,227 s on 16 vCPUs (AMD EPYC).", "r²SCAN bands of the doped cell in VASP (32 atoms): 652 s on 32 vCPUs (AMD EPYC).", "r²SCAN bands of the undoped cell in VASP (32 atoms): 494 s on 16 vCPUs (AMD EPYC).", "TASK bands of the doped cell in VASP (32 atoms): 1,814 s on 32 vCPUs (AMD EPYC).", "TASK bands of the undoped cell in VASP (32 atoms): 482 s on 16 vCPUs (AMD EPYC).", "LAK bands of the doped cell in VASP (32 atoms): 418 s on 32 vCPUs (AMD EPYC).", "LAK bands of the undoped cell in VASP (32 atoms): 256 s on 16 vCPUs (AMD EPYC).", "HSE06 bands of the doped cell in VASP (32 atoms): 5,609 s on 32 vCPUs (AMD EPYC).", "HSE06 bands of the undoped cell in VASP (32 atoms): 2,194 s on 32 vCPUs (Intel Xeon)."]}